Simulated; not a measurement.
{"formula": "NaTl2AgSe2", "space_group": "Ibam", "property": "electric field gradients and quadrupole couplings", "method": {"name": "r²SCAN+rVV10", "program": "dft", "known_error": "In our tests on 74 crystals, 83 quadrupole couplings of various elements lay typically 10% from the measured ones, and within 25% four times in five, though small ones can be far off."}, "notes": ["The gradients are for atoms at rest. Vzz is the tensor's principal value of largest size. A coupling is the size of eQVzz/h, for the isotope's tabulated quadrupole moment Q (Stone, IAEA, INDC(NDS)-0833, 2021).", "Spin–orbit coupling is left out, which can move the gradients at and beside Tl. In our tests it moved some heavy elements' by next to nothing, and Bi's in Bi₂Se₃ by over half.", "We haven't compared a gradient at Tl with measurement, so the known error doesn't cover it.", "The remaining notes are on the crystal's structure and ground state.", "r²SCAN+rVV10 puts Cu's and Ag's filled d levels too high, so such a compound's gap is typically 0.6 to 1.1 eV too narrow, and can close.", "With spin–orbit coupling a gap in r²SCAN+rVV10 is usually too narrow, so it needn't be nearer the real one than the gap without."], "caution": "Some of these results are doubtful; see the notes after them.", "structure": {"cell": {"a": 6.525, "b": 14.879, "c": 6.451}, "sites": [["Na", "4a", 0, 0, 0.25], ["Tl", "8j", 0.2331, 0.3259, 0], ["Ag", "4b", 0.5, 0, 0.25], ["Se", "8j", 0.2376, 0.6093, 0]], "relaxed_in": "r²SCAN+rVV10", "starting_structure": "a calculated one from the Alexandria database"}, "values": {"sites": {"Na": {"Vzz_1e21_V_per_m2": -0.34, "asymmetry": 0.42, "Vzz_axis": "along a", "isotope": "23Na", "quadrupole_coupling_size_MHz": 0.844, "highest_NQR_line_MHz": 0.434}, "Tl": {"Vzz_1e21_V_per_m2": -6.07, "asymmetry": 0.51}, "Ag": {"Vzz_1e21_V_per_m2": 0.59, "asymmetry": 0.94}, "Se": {"Vzz_1e21_V_per_m2": 9.31, "asymmetry": 0.81}}}, "ground_state": {"method": "r²SCAN+rVV10", "program": "dft", "energy_above_hull_meV_per_atom": 43, "magnetic_order": "none"}, "notes_on_the_results": {"notes": ["Where the asymmetry is near 1, Vzz's sign and axis say little."]}, "run_times": {"this_property": ["r²SCAN+rVV10 single point with electric field gradients (12 atoms, 128 k-points): 59 s on 4 vCPUs (Intel Xeon)."]}}